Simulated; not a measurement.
{"formula": "Zr3Co2RuGa3", "space_group": "P-62m", "property": "orbital make-up of the electronic states", "method": {"name": "r²SCAN, with Löwdin's projections of the states", "program": "our DFT code", "known_error": "In our tests on 61 crystals, our DFT code and VASP agreed within 0.05 eV on a centre and 1 point on a share nine times in ten, but another choice of orbitals often changes a share by 10 to 60% of itself, and typically moves a centre by 0.1 eV, or by 0.3 for an early metal's d and 0.7 for a metal's p."}, "notes": ["Our DFT code projects the states on free atoms' orbitals, made orthogonal by Löwdin's method, and our own script averages over energy, so counts and shares are approximate.", "A shell's centre is the mean energy of the middle 80% of its filled states, over all its element's atoms, and its marks are the means around their 10% and 90% points. Its count includes its share of the bonds, so a formally empty shell has one too.", "Energies are from the Fermi level, and states are counted down to −12 eV, or −17 for Zr 4d, Ga 4s and Ga 4p. A shell may have gaps between its marks, so its centre is a mean and needn't be a level. Weight in a distant band can pull a mark far out, and the centre too.", "Densities of states are of both spins, and are converged to about 5%, except beside narrow peaks and in dips. Those at the Fermi level are averaged over about 0.1 eV, so beside a steep edge they take in its tail.", "The rest of the states lies in shells that aren't named, such as most elements' outer s, or in no orbital, as between the atoms. Most metals' empty p shells aren't projected on, so their neighbours' counts and shares take in part of that weight.", "The remaining notes are on the crystal's structure and ground state.", "r²SCAN puts the magnetic metals Cr, Fe and Co too low in energy beside many of their compounds, so one that has been made can seem unstable, most of all where that element is among its competing phases.", "r²SCAN can give a metal moments that are too large, or that the real one lacks, and can choose the wrong order."], "values": {"filled_shells": {"Zr 4d": {"electrons_per_atom": 3.1, "centre_eV": -2.24, "lower_mark_eV": -5.4, "upper_mark_eV": -0.5}, "Co 3d": {"electrons_per_atom": 7.8, "centre_eV": -1.91, "lower_mark_eV": -3.1, "upper_mark_eV": -0.9}, "Ru 4d": {"electrons_per_atom": 7.4, "centre_eV": -2.32, "lower_mark_eV": -4.5, "upper_mark_eV": -0.9}, "Ga 4s": {"electrons_per_atom": 1.1, "centre_eV": -6.97, "lower_mark_eV": -8.5, "upper_mark_eV": -3.4}, "Ga 4p": {"electrons_per_atom": 2.3, "centre_eV": -2.83, "lower_mark_eV": -5.6, "upper_mark_eV": -0.5}}, "states_at_the_fermi_level_per_eV_per_atom": 0.56, "mean_states_per_eV_per_atom_in_ranges_from_the_fermi_level": {"−1.5 to 0 eV": 0.91, "−0.3 to 0 eV": 0.6, "0 to 0.3 eV": 0.55, "0 to 1.5 eV": 0.48}, "shares_at_the_fermi_level_percent": {"Zr 4d": 38, "Ga 4p": 24, "Co 3d": 21, "Ru 4d": 9, "Ga 4s": 1, "the rest": 8}, "states_at_the_fermi_level_per_eV_per_atom_of_its_element": {"Zr 4d": 0.64, "Co 3d": 0.53, "Ru 4d": 0.45, "Ga 4s": 0.014, "Ga 4p": 0.4}}, "structure": {"cell": {"a": 7.126, "c": 3.263}, "sites": [["Zr", "3f", 0.3951, 0, 0], ["Co", "2d", "1/3", "2/3", 0.5], ["Ru", "1a", 0, 0, 0], ["Ga", "3g", 0.7193, 0, 0.5]], "relaxed_in": "r²SCAN", "starting_structure": "a calculated one from the Open Quantum Materials Database"}, "ground_state": {"method": "r²SCAN", "program": "our DFT code", "energy_above_hull_meV_per_atom": 26, "magnetic_order": "antiferromagnetic"}, "notes_on_the_results": {"notes": ["Within 1.5 eV of the Fermi level the density of states, per eV and atom and averaged over about 0.1 eV, is highest (1.77) at −1.20 eV. It stays above half of that from −2.88 to −1.07 eV, which reaches beyond those 1.5 eV. Within 1.5 eV of the Fermi level it is lowest (0.22) at +0.40 eV."]}, "run_times": {"this_property": ["Our DFT code, r²SCAN single point with density of states (9 atoms, 396 k-points, 2,420-point k-mesh for the density of states, spin-polarised): 83 s on 16 vCPUs (AMD EPYC)."]}}